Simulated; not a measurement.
{"formula": "SrCa4Te5", "space_group": "I4/mmm", "property": "phonon spectrum", "method": {"name": "harmonic phonons by finite displacements in r²SCAN+rVV10", "program": "The DFT code for the forces and phonopy 4.13 for the interpolation, with our own scripts for the force constants and sums", "known_error": "In our tests of r²SCAN on insulators without moments, the highest optical frequency at Γ, without any longitudinal shift, was typically 1.3% from the measured one (91 crystals) and the entropy at 298 K 1.2% (62), with nine in ten within about 6 and 4%, but one soft polar mode was 30% too low."}, "notes": ["The force constants are from frozen waves at 4 distinct wavevectors, on a superlattice that is at least 9 Å across.", "The LO–TO splitting is from Born charges and ε∞ found by perturbation theory with r²SCAN.", "The optical frequencies at Γ are without the shift of the longitudinal modes.", "On a superlattice under 10 Å across the displacements may be off by 5% or more, since it has few of the long waves on which they rest.", "The sums over the modes are given whether or not the crystal survives to each temperature, and leave out anharmonicity and thermal expansion.", "An instability between the calculated wavevectors could be missed, as could a weak one to a uniform strain.", "The Debye temperature is that of a Debye spectrum with the same mean frequency, and can lie far from the usual one, which rests on the sound waves.", "The dispersion's lines are in the reciprocal axes of the conventional cell, and run from Γ up to the wave that doubles the primitive cell. A point with * is interpolated, which is least sure for the lowest branches, and can make a real mode imaginary. At ζ = 0 the longitudinal modes have their shift for that direction. On a superlattice under 10 Å across, a low mode with * can be off by half or more, as one was in our test of HfVGe.", "Wavevectors q are in the reciprocal axes of the conventional cell.", "The values leave out spin–orbit coupling.", "The remaining notes are on the crystal's structure and ground state.", "The gap in r²SCAN+rVV10 is typically 20 to 30% too narrow, by our tests.", "With spin–orbit coupling a gap in r²SCAN+rVV10 is usually too narrow, so it needn't be nearer the real one than the gap without."], "structure": {"cell": {"a": 4.542, "c": 32.041}, "sites": [["Sr", "2a", 0, 0, 0], ["Ca", "4e", 0, 0, 0.2011], ["Ca", "4e", 0, 0, 0.3987], ["Te", "2b", 0, 0, 0.5], ["Te", "4e", 0, 0, 0.1026], ["Te", "4e", 0, 0, 0.2997]], "relaxed_in": "r²SCAN+rVV10", "starting_structure": "a calculated one from the Alexandria database"}, "values": {"has_imaginary_modes": false, "highest_frequency_cm-1": 222, "optical_frequencies_at_gamma_cm-1": [36, 36, 39, 39, 53, 53, 56, 56, 84, 89, 89, 98, 138, 151, 151, 153, 153, 153, 153, 154, 154, 156, 156, 157, 173, 191, 195], "highest_longitudinal_frequency_at_gamma_cm-1": 222, "frequencies_at_zone_boundary_cm-1": {"q = (0, 0, 1)": [21, 21, 21, 21, 46, 46, 46, 47, 50, 50, 57, 57, 80, 104, 112, 138, 151, 151, 152, 152, 154, 154, 154, 154, 156, 156, 170, 176, 200, 220], "q = (1/2, 1/2, 0)": [55, 55, 57, 62, 67, 68, 71, 74, 74, 78, 80, 82, 82, 91, 100, 129, 154, 154, 156, 156, 156, 158, 158, 160, 160, 161, 164, 164, 174, 175], "q = (1/2, 0, 1/2)": [63, 67, 79, 81, 83, 84, 85, 85, 91, 104, 105, 106, 108, 111, 120, 122, 124, 134, 134, 134, 135, 137, 147, 160, 164, 177, 194, 200, 214, 216]}, "dispersion_cm-1": {"(ζ, 0, 0)": {"ζ = 0": [0, 0, 0, 36, 36, 39, 39, 53, 53, 56, 56, 84, 89, 89, 98, 138, 151, 153, 153, 153, 153, 154, 154, 155, 156, 157, 173, 191, 195, 211], "ζ = 1/2*": [62, 70, 77, 82, 83, 83, 85, 85, 92, 104, 104, 108, 108, 109, 120, 122, 124, 134, 134, 134, 135, 136, 148, 158, 166, 176, 196, 197, 215, 215], "ζ = 1": [21, 21, 21, 21, 46, 46, 46, 47, 50, 50, 57, 57, 80, 104, 112, 138, 151, 151, 152, 152, 154, 154, 154, 154, 156, 156, 170, 176, 200, 220]}, "(ζ, ζ, 0)": {"ζ = 0": [0, 0, 0, 36, 36, 39, 39, 53, 53, 56, 56, 84, 89, 89, 98, 138, 151, 153, 153, 153, 153, 154, 154, 155, 156, 157, 173, 191, 195, 211], "ζ = 1/4*": [45, 45, 58, 61, 72, 73, 75, 82, 82, 89, 93, 95, 99, 100, 114, 119, 125, 140, 141, 157, 159, 162, 163, 163, 163, 165, 171, 181, 197, 197], "ζ = 1/2": [55, 55, 57, 62, 67, 68, 71, 74, 74, 78, 80, 82, 82, 91, 100, 129, 154, 154, 156, 156, 156, 158, 158, 160, 160, 161, 164, 164, 174, 175]}, "(0, 0, ζ)": {"ζ = 0": [0, 0, 0, 36, 36, 39, 39, 53, 53, 56, 56, 84, 89, 90, 98, 142, 151, 151, 153, 153, 153, 153, 154, 154, 156, 156, 173, 179, 195, 222], "ζ = 1/2*": [11, 11, 24, 30, 30, 43, 43, 52, 52, 57, 57, 68, 84, 100, 106, 140, 151, 151, 152, 152, 153, 153, 154, 154, 156, 156, 172, 177, 198, 221], "ζ = 1": [21, 21, 21, 21, 46, 46, 46, 47, 50, 50, 57, 57, 80, 104, 112, 138, 151, 151, 152, 152, 154, 154, 154, 154, 156, 156, 170, 176, 200, 220]}}, "density_of_states": {"bin_width_cm-1": 20, "percent_of_modes": [0, 1, 7, 18, 17, 7, 8, 21, 10, 6, 4]}, "mean_frequency_cm-1": 119, "mean_frequency_by_element_cm-1": {"Sr": 121, "Ca": 153, "Te": 92}, "debye_temperature_of_the_mean_frequency_K": 229, "widest_gap_cm-1": 0, "zero_point_energy_meV_per_atom": 22.2, "vibrational_free_energy_meV_per_atom": {"50 K": 21, "100 K": 15, "200 K": -11, "298 K": -48, "600 K": -207, "1000 K": -477}, "vibrational_entropy_J_per_K_mol_atoms": {"50 K": 6.0, "100 K": 16.7, "200 K": 31.7, "298 K": 41.2, "600 K": 58.4, "1000 K": 71.1}, "isochoric_heat_capacity_J_per_K_mol_atoms": {"50 K": 11.1, "100 K": 19.3, "200 K": 23.3, "298 K": 24.2, "600 K": 24.7, "1000 K": 24.9}, "isochoric_specific_heat_at_298_K_J_per_g_K": 0.273, "mean_on_site_force_constant_N_per_m": {"Sr": 84, "Ca": 59, "Te": 72}, "rms_displacement_along_one_axis_at_298_K_Å": {"Sr": 0.101, "Ca": 0.111, "Te": 0.101}, "rms_displacement_along_one_axis_at_0_K_Å": {"Sr": 0.043, "Ca": 0.055, "Te": 0.041}, "rms_displacement_by_axis_at_298_K_Å": {"Sr": {"c": 0.109, "perpendicular to c": 0.097}, "Ca": {"c": 0.109, "perpendicular to c": 0.113}, "Te": {"c": 0.1, "perpendicular to c": 0.102}}}, "ground_state": {"method": "r²SCAN+rVV10", "program": "dft", "energy_above_hull_meV_per_atom": 11, "magnetic_order": "none"}, "notes_on_the_results": {"notes": ["The zone's boundary is listed only where a wave doubles the cell. The softest mode there has 67% of its kinetic energy on Te, 21% on Sr and 12% on Ca, and moves the atoms mostly perpendicular to c.", "The spectrum has no gap wider than 6 cm⁻¹."]}, "run_times": {"this_property": ["r²SCAN+rVV10 single point (10 atoms, 200 k-points): 22 s on 4 vCPUs (AMD EPYC).", "r²SCAN+rVV10 single point, 34 runs: from 21 s (10 atoms, 200 k-points) to 60 s (20 atoms, 100 k-points) on 16 vCPUs, summing to 24 min.", "r²SCAN DFPT permittivity and Born charges with their ground state (10 atoms, 49 k-points, further k-points of its own for the field's response): 31 s on 16 vCPUs (AMD EPYC).", "phonopy, phonon spectrum and thermal properties from given force constants (10 atoms): 2 s on 4 vCPUs (AMD EPYC).", "phonopy, phonon density of states from given force constants (10 atoms): 2 s on 4 vCPUs (AMD EPYC).", "phonopy, phonon dispersion from given force constants (10 atoms): 1 s on 4 vCPUs (AMD EPYC).", "Together these used 6.6 vCPU-hours."]}}